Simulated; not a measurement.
{"series": "MoF6*, on the clean faces of conductors", "what_changes": "the face", "about": "These values are gathered from the members' own records, and the series may have further members that aren't given here. A pair of members is compared in the methods that have both. The methods disagree on it if two put it in opposite orders, each by more than any stated margin, and it's otherwise too close to tell if one is within that margin. Signs are counted likewise. A percentage is null where the mean size is within the margin. Agreement between methods doesn't show that they're right.", "quantities": [{"quantity": "the energy of MoF6(g) → MoF6*, in eV", "methods_and_checks": ["Plane-wave PAW DFT. rev-vdW-DF2 made the structures and vibrations, from starts that learned potentials proposed, and r²SCAN+rVV10, optB88-vdW and RPBE are single points on those structures. optB88-vdW is close kin to rev-vdW-DF2, so their agreement shows little, and RPBE has no dispersion, so it binds large fragments too weakly. A star marks what is adsorbed. Each fragment is alone in its cell on a clean face, where a film that grows is crowded and rough. Energies are electronic, with no zero-point energy unless they say so. Against 9 binding energies of H, O and small molecules on Ru, Rh and Ir, derived from measurements, the mean absolute error was 0.33 eV (29% of the mean size) in rev-vdW-DF2, 0.49 (43%) in r²SCAN+rVV10, 0.33 (29%) in optB88-vdW and 0.29 (25%) in RPBE. In rev-vdW-DF2, all of them were too strong. RPBE's error is mostly that of NH₃ and two alkanes, which it binds too weakly or not at all. In rev-vdW-DF2, 7 differences between them of over 0.2 eV (0.61 on average) were 25% off, and 100% had the right sign. So rev-vdW-DF2 missed our pass mark (0.2 eV and 25%, with differences under 50% off and 85% right in sign). Trends between faces are barely tested. No measured case had a halogen, a precursor or a large ligand, or was on Mo or a compound. In all 26 whole reactions that were checked against tabulated enthalpies (of metal halides, carbonyls and RuO₄), all four methods put the way from the gaseous precursor to the film too far uphill, by a mean 1.6 to 1.9 eV a molecule (47% to 57% of the mean size). Their spread doesn't show this error, and how it's shared among the steps is unknown."], "members": [{"member": "Mo(110)", "rev-vdW-DF2": -2.59, "r²SCAN+rVV10": -3.37, "optB88-vdW": -2.81, "RPBE": -1.46}, {"member": "Mo(111)", "rev-vdW-DF2": -3.25, "r²SCAN+rVV10": -4.07, "optB88-vdW": -3.51, "RPBE": -2.6}, {"member": "Mo₃Si(110)", "rev-vdW-DF2": -1.98, "r²SCAN+rVV10": -2.59, "optB88-vdW": -2.22, "RPBE": -1.26}, {"member": "Mo₅Si₃(110)", "rev-vdW-DF2": -1.53, "r²SCAN+rVV10": -2.25, "optB88-vdW": -1.74, "RPBE": -0.79}, {"member": "hexagonal MoSi₂(10-11)", "note": "It moves an atom of the slab by 1.3 Å, so it doesn't simply lie on the face as that was cut.", "rev-vdW-DF2": -1.83, "r²SCAN+rVV10": -2.67, "optB88-vdW": -2.14, "RPBE": -0.95}, {"member": "tetragonal MoSi₂(110)", "rev-vdW-DF2": -1.93, "r²SCAN+rVV10": -2.55, "optB88-vdW": -2.2, "RPBE": -1.13}, {"member": "tetragonal MoSi₂(112)", "rev-vdW-DF2": -2.46, "r²SCAN+rVV10": -3.16, "optB88-vdW": -2.69, "RPBE": -1.92}, {"member": "β-Mo₂N(001)", "note": "It has a moment in r²SCAN+rVV10 that differs from rev-vdW-DF2's by over 2 μB, so that energy may include the slab's own magnetism.", "rev-vdW-DF2": -3.83, "r²SCAN+rVV10": -5.04, "optB88-vdW": -4.06, "RPBE": -2.58}], "agreement": {"margin": 0.05, "all methods but RPBE": {"on_each_member's_sign": {"agree": 8, "disagree": 0}, "on_each_pair's_order": {"agree": 25, "disagree": 2, "too_close_to_tell": 1}}, "all methods": {"on_each_member's_sign": {"agree": 8, "disagree": 0}, "on_each_pair's_order": {"agree": 23, "disagree": 3, "too_close_to_tell": 2}}, "r²SCAN+rVV10 against rev-vdW-DF2": {"on_each_member's_sign": {"agree": 8, "disagree": 0}, "on_each_pair's_order": {"agree": 25, "disagree": 2, "too_close_to_tell": 1}, "mean_difference": -0.788, "mean_absolute_difference_as_percent_of_the_mean_size": 32.5, "mean_absolute_difference_in_changes_between_members_as_percent_of_their_mean_size": 22.3}, "optB88-vdW against rev-vdW-DF2": {"on_each_member's_sign": {"agree": 8, "disagree": 0}, "on_each_pair's_order": {"agree": 27, "disagree": 0, "too_close_to_tell": 1}, "mean_difference": -0.246, "mean_absolute_difference_as_percent_of_the_mean_size": 10.2, "mean_absolute_difference_in_changes_between_members_as_percent_of_their_mean_size": 4.1}, "RPBE against rev-vdW-DF2": {"on_each_member's_sign": {"agree": 8, "disagree": 0}, "on_each_pair's_order": {"agree": 25, "disagree": 1, "too_close_to_tell": 2}, "mean_difference": 0.839, "mean_absolute_difference_as_percent_of_the_mean_size": 34.6, "mean_absolute_difference_in_changes_between_members_as_percent_of_their_mean_size": 30.8}}}]}